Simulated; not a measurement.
{"formula": "CaLa2Ru6P6", "space_group": "Immm", "property": "Mössbauer parameters", "of": {"nucleus": "99Ru"}, "method": {"name": "r²SCAN", "program": "dft", "known_error": "In our tests its isomer shifts missed 11 measured ones by 0.06 mm/s on average, of a range of 1.9."}, "notes": ["The parameters are for atoms at rest. Velocities are for the γ ray of 89.4 keV. The coupling is eQVzz, for the excited level's tabulated quadrupole moment Q of +231 mb (Stone, IAEA, INDC(NDS)-0833, 2021). A site's number counts its element's sites in the structure's order.", "The isomer shift is against Ru metal, from the density at the nucleus by a straight line that is fitted to the measured shifts of 11 sites. Four of those are complex ions, which we calculated in salts of our own choice. We haven't compared this nucleus's calculated couplings with measured ones."], "values": {"sites": {"Ru1": {"isomer_shift_mm_per_s": -0.43, "quadrupole_coupling_mm_per_s": 0.34, "Vzz_1e21_V_per_m2": 4.38, "asymmetry": 0.13, "Vzz_axis": "along b"}, "Ru2": {"isomer_shift_mm_per_s": -0.4, "quadrupole_coupling_mm_per_s": 0.28, "Vzz_1e21_V_per_m2": 3.61, "asymmetry": 0.09, "Vzz_axis": "at 62° to its shortest bond (to P)"}}, "mean_isomer_shift_mm_per_s": -0.41}, "structure": {"cell": {"a": 4.032, "b": 10.736, "c": 12.08}, "sites": [["Ca", "2a", 0, 0, 0], ["La", "4i", 0, 0, 0.3347], ["Ru", "4h", 0, 0.2599, 0.5], ["Ru", "8l", 0, 0.2442, 0.1667], ["P", "4g", 0, 0.3482, 0], ["P", "8l", 0, 0.3602, 0.3291]], "relaxed_in": "r²SCAN", "starting_structure": "a calculated one, made by putting other elements into a structure from the Materials Project or the Crystallography Open Database and relaxing it with the learned potential PET-OMat"}, "ground_state": {"method": "r²SCAN", "program": "dft", "energy_above_hull_meV_per_atom": 2, "magnetic_order": "none"}, "notes_on_the_results": {"notes": ["By Löwdin's projections, Ru1's d orbitals hold 7.52 electrons, and dxy + dx²−y² − (dxz + dyz)/2 − dz² is −0.23, with z along the axis of Vzz; Ru2's d orbitals hold 7.51 electrons, and dxy + dx²−y² − (dxz + dyz)/2 − dz² is −0.18, with z along the axis of Vzz. These counts move charge from anions to cations, so they compare only between sites with like neighbours, and to about 0.03 electron. A positive imbalance makes Vzz more positive, but uneven p orbitals, which aren't counted, often outweigh it."]}, "run_times": {"this_property": ["r²SCAN single point with electric field gradients, 2 runs (15 atoms): 13 s (324 k-points) and 24 s (768 k-points) on 16 vCPUs (AMD EPYC).", "r²SCAN single point (15 atoms, 324 k-points): 17 s on 16 vCPUs (AMD EPYC).", "Together these used 14 vCPU-minutes."]}}